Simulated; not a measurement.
{"formula": "SrLaAuSeS2", "space_group": "Cmcm", "property": "band gap under pressure", "method": {"name": "r²SCAN+rVV10, from cells of slightly less and more volume with the shape and atoms relaxed, at 0 K", "program": "dft", "known_error": "In our tests of r²SCAN on nine mostly stiff crystals without moments, the gap's dE/d ln V was on average 1.0 eV from the measured one and its dE/dP 7 meV per GPa, though a soft crystal's error per GPa can be many times that."}, "notes": ["The slopes leave out spin–orbit coupling, which can change them.", "The remaining notes are on the crystal's structure and ground state.", "The gap in r²SCAN+rVV10 is typically 20 to 30% too narrow, by our tests."], "caution": "Some of these results are doubtful; see the notes after them.", "structure": {"cell": {"a": 4.129, "b": 13.545, "c": 10.956}, "sites": [["Sr", "4c", 0, 0.2349, 0.25], ["La", "4a", 0, 0, 0], ["Au", "4c", 0, 0.5293, 0.25], ["Se", "4c", 0, 0.9037, 0.25], ["S", "8f", 0, 0.3589, 0.57]], "relaxed_in": "r²SCAN+rVV10", "starting_structure": "a calculated one from the Open Quantum Materials Database"}, "values": {"gap_slope_with_pressure_meV_per_GPa": 33.4, "gap_slope_with_log_volume_eV": -1.64, "least_direct_gap_slope_with_log_volume_eV": -1.64, "hydrostatic_bulk_modulus_GPa": 49.1}, "ground_state": {"method": "r²SCAN+rVV10", "program": "dft", "energy_above_hull_meV_per_atom": 104, "band_gap_eV": 1.91, "band_gap_with_spin_orbit_eV": 1.87, "magnetic_order": "none"}, "notes_on_the_results": {"notes": ["With 2% less and more volume (steps of 0.02 in ln V), and the shape and atoms relaxed, the pressure changes by +1.03 and −0.93 GPa, which is a bulk modulus of 49.1 GPa. Each 1% of volume changes a by 0.21%, b by 0.43% and c by 0.37%.", "The r²SCAN+rVV10 gap changes by +31 meV when squeezed and by −34 meV when stretched, so dE/d ln V is −1.64 eV and dE/dP is 33.4 meV per GPa.", "The gap stays direct, so the least direct gap has nearly the same slope.", "In this method a strain lowers the structure's energy, so it is mechanically unstable, and these results are for it with its symmetry kept."]}, "run_times": {"this_property": ["r²SCAN+rVV10 relaxation in a fixed cell, 6 runs (12 atoms, 144 k-points): from 13 s (2 steps) to 30 s (5 steps) on 16 vCPUs (AMD EPYC), summing to 1.9 min.", "r²SCAN+rVV10 single point with band energies, 3 runs (12 atoms, bands at 31 k-points): from 18 s (48 k-points) to 21 s (40 k-points) on 4 vCPUs (AMD EPYC), summing to 59 s.", "Together these used 34 vCPU-minutes."]}}